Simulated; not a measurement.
{"material": "amorphous Si₇₆Sr₁₄Al₅B₅ oxide", "nominal_atomic_percent": {"Al": 1.78, "B": 1.78, "O": 64.41, "Si": 27.05, "Sr": 4.98}, "how_its_cells_were_made": "The learned potential PET-MAD-S 1.6 cooled 6 melts of about 101 atoms (starting temperature 4300 to 4500 K) at 120 K/ps, with its pressure corrected to DFT's, to 45% of their starting temperature, and then to 300 K in a few ps. VASP, in r²SCAN+rVV10 without spin, then relaxed each glass's atoms and volume at 0 K. Springs kept the hot anions from pairing. So fast a quench leaves more disorder than a real glass has, and the composition may really crystallise or unmix.", "caution": "Some of these results are doubtful; see the notes after them.", "cells": 5, "density": {"method": "The volume that VASP's r²SCAN+rVV10 gave after the learned potential's quench.", "known_error": "It was 4% from the measured density (root mean square) in 45 oxide glasses and dense films.", "g_per_cm3": 2.65}, "thermal_conductivity": {"method": "Calculated by the harmonic theory of Allen and Feldman, in r²SCAN+rVV10 without spin, by our plane-wave PAW DFT code. That relaxed each cell's atoms again at its volume, to 0.003 eV/Å, and found its force constants by perturbation theory, at 500 eV and Γ. They were interpolated to 4×4×4 wavevectors, with the long-ranged forces of the Born charges. A mode's diffusivity sums its couplings to the others by the heat flux, and we gave that sum's delta function a Gaussian's standard deviation of 1.4 to 1.5 meV, which is four spacings of the lower half of the modes. The modes have Bose–Einstein statistics, and the structure is frozen at every temperature. Anharmonicity, the long free paths of sound waves, any electrons' heat and a film's interfaces are left out.", "known_error": "It usually reads low, and it failed its check on films. For about 55 bulk oxide glasses at room temperature, it gave a median 0.8 of the measured value, and 0.65 to 1.1 for eight in ten. About a quarter of those were measured as diffusivities, which we multiplied by our own heat capacities. For 19 oxide and nitride films the median was 0.8 too, but that range was 0.5 to 1.6, and it predicted the changes between one laboratory's films no better than assuming none. In–Zn and In–Ga–Zn oxides read 0.45 to 0.75, and no oxide of Hf or Zr could be checked. Other temperatures are nearly unchecked, and the cold values can be much lower still, as Si₃N₄'s was at 100 K.", "numerical_tests": "In tests on three to fourteen oxide cells each, other k-points, a higher cutoff or HSE06 moved the value at 300 K by under 2%. Twice the atoms moved Al₂O₃'s by 2%, and SiO₂'s by −1 ± 8%. VASP's force constants, with our own sum, agreed within 3% in two cells.", "at_300_k_w_per_m_k": 0.816, "its_standard_error_over_the_cells": 0.02, "by_cell_at_300_k_w_per_m_k": {"1": 0.793, "2": 0.797, "3": 0.786, "4": 0.881, "5": 0.825}, "thermal_diffusivity_at_300_k_mm2_per_s": 0.462, "by_temperature_w_per_m_k": {"100 K": 0.421, "150 K": 0.574, "200 K": 0.68, "250 K": 0.758, "300 K": 0.816, "400 K": 0.898, "500 K": 0.949, "600 K": 0.983}}, "minimum_thermal_conductivity": {"method": "Cahill and Pohl's formula, for comparison, with the speeds of sound from Voigt's averages of VASP's r²SCAN+rVV10 elastic constants. For those a learned potential proposed how the ions follow a strain.", "known_error": "For about 75 oxides and nitrides, the value at 300 K was a median 1.0 times the measured one, and 0.7 to 1.6 for eight in ten. Such cells' Young's moduli average about a fifth under the measured ones, so the speeds are probably a tenth low.", "longitudinal_and_transverse_speeds_km_per_s": [5.15, 3.01], "at_300_k_w_per_m_k": 0.94, "at_high_temperature_w_per_m_k": 1.1}, "thermodynamics": {"method": "Our harmonic sums over the same r²SCAN+rVV10 modes of our DFT code, at constant volume.", "known_error": "They weren't checked against measurements. They leave out anharmonicity, expansion, the glass transition and the configurational entropy.", "heat_capacity_j_per_g_k": {"100 K": 0.261, "150 K": 0.392, "200 K": 0.501, "250 K": 0.592, "300 K": 0.668, "400 K": 0.785, "500 K": 0.864, "600 K": 0.918}, "vibrational_entropy_at_300_k_j_per_k_and_mole_of_atoms": 15.7, "zero_point_energy_mev_per_atom": 99.3}, "vibrations": {"method": "Our sums over the same harmonic r²SCAN+rVV10 modes and Allen–Feldman diffusivities of our DFT code, with the cells pooled. A participation ratio is 1 where all atoms share a mode's energy equally.", "known_error": "They weren't checked against measurements. In four cells of various glasses, VASP's wavenumbers agreed within about 5 cm⁻¹ (root mean square). So small a cell describes the lowest band poorly, and overstates a localised mode's participation ratio.", "columns": ["per cent of the modes", "their mean diffusivity in mm²/s", "per cent of the conductivity at 300 K", "their mean participation ratio at Γ", "per cent of the infrared intensity at Γ, by the Born charges of every cell"], "by_wavenumber_per_cm": {"0 to 100": [8.2, 0.733, 21.0, 0.26, 0.5], "100 to 200": [12.8, 0.627, 27.2, 0.41, 1.2], "200 to 300": [11.5, 0.515, 18.6, 0.46, 1.5], "300 to 400": [12.3, 0.407, 14.1, 0.46, 4.3], "400 to 500": [11.7, 0.317, 9.1, 0.45, 9.5], "500 to 600": [5.6, 0.24, 2.8, 0.37, 3.8], "600 to 700": [5.0, 0.29, 2.4, 0.34, 3.2], "700 to 800": [6.8, 0.245, 2.2, 0.29, 5.1], "800 to 900": [4.1, 0.116, 0.5, 0.18, 4.8], "900 to 1000": [4.8, 0.104, 0.4, 0.12, 18.6], "1000 to 1100": [8.5, 0.185, 0.9, 0.2, 29.2], "1100 to 1200": [6.3, 0.23, 0.6, 0.18, 11.3], "1200 to 1300": [1.6, 0.26, 0.1, 0.09, 4.1], "1300 to 1400": [0.2, 0.035, 0.0, 0.03, 1.2], "1400 to 1500": [0.4, 0.046, 0.0, 0.02, 1.4], "2000 to 2100": [0.1, 0.02, 0.0, 0.02, 0.3]}}, "dielectric_response": {"method": "Perturbation theory in r²SCAN+rVV10 by our DFT code, on a shifted 2×2×2 mesh, with the ions' part from the harmonic modes at Γ. One soft mode can dominate that part in a cell, so these are medians over every cell.", "known_error": "These weren't themselves checked against measurements. In 356 oxide cells both constants were a median 2% above those of a method in VASP, whose static constant erred by about 25% against measured oxides. That one was 1.6 to 1.8 times too high for five of nine films with much La or Zr, and only 0.4 to 0.6 of the four highest measured constants, those of Nb₂O₅, SrTa₂O₆, LaLuO₃ and a bismuth borate.", "electronic_dielectric_constant": 2.34, "static_dielectric_constant": 5.41, "mean_born_charges_e": {"Al": 2.64, "B": 2.22, "O": -1.65, "Si": 3.16, "Sr": 2.42}}, "notes_on_the_results": {"caution": ["In these cells, as last relaxed in r²SCAN+rVV10 by our DFT code, boron has only two neighbours within 2 Å at 1 of 9 sites. The learned potential's fast quench often leaves such atoms, which a real glass needn't have. In r²SCAN+rVV10, cells with them typically have a harmonic mode at 1,800 to 2,100 cm⁻¹, which cells without them lack."], "remarks": ["One melt gave no relaxation. The relaxation stalled."]}, "run_times": ["r²SCAN+rVV10 relaxation, perturbation theory with a field and Allen–Feldman sums in our DFT code, 5 runs (99 to 101 atoms): 415 to 494 s each on 16 vCPUs (AMD EPYC)."]}